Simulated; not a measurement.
{"formula": "TiNb5C4", "space_group": "C2/m", "property": "surface energy and work function", "of": {"face": "(1 0 0)", "termination": "Nb2C, with TiNbC2 at 2.19 Å beneath it as cut"}, "method": {"name": "r²SCAN on a slab", "program": "dft", "known_error": "In our r²SCAN tests, work functions were 0.2 eV too low on average and up to 0.7 (37 faces of 16 crystals), and five elements' mean surface energies within 21% of measurement; compounds' are untested."}, "notes": ["The surface stress is rough: in our test on one face of a metal, it went from 0.8 to 1.9 N/m with the mesh and the thickness.", "The cut breaks 41.2 Nb–Nb (3.08 to 3.18 Å) and 10.3 Nb–C (2.26 Å) bonds per nm², for the two new faces together.", "The slab is bare and stoichiometric. A learned potential (PET-OMat) chose its cut and starting positions, from which r²SCAN relaxed it. A reconstruction may have been missed, and no other thickness was tried."], "values": {"surface_energy_J_per_m2": 2.19, "work_function_eV": 4.21, "tensile_surface_stress_averaged_over_directions_N_per_m": 2.2, "outer_atoms_move_out_from_slab_middle_A": {"Nb": -0.1, "C": 0.07}}, "structure": {"cell": {"a": 13.643, "b": 3.117, "c": 6.23, "beta": 103.93}, "sites": [["Ti", "2a", 0, 0, 0], ["Nb", "2c", 0, 0, 0.5], ["Nb", "4i", 0.3346, 0, 0.6752], ["Nb", "4i", 0.3356, 0, 0.1557], ["C", "4i", 0.1654, 0, 0.0855], ["C", "4i", 0.497, 0, 0.7507]], "relaxed_in": "r²SCAN", "starting_structure": "a calculated one from the Alexandria database", "slab": {"atoms": 20, "thickness_A": 13.2, "surface_cell": {"a": 3.12, "b": 6.23, "gamma": 90.0}}}, "ground_state": {"method": "r²SCAN", "program": "dft", "energy_above_hull_meV_per_atom": 46, "magnetic_order": "none"}, "run_times": {"this_property": ["The learned potential PET-OMat, first guess at the structure, which DFT may not use (10 atoms): 10 s on 4 vCPUs (AMD EPYC).", "The learned potential PET-OMat, screening and relaxations of candidate slabs, 3 runs (at most 112 atoms): from 82 s (1 face) to 3.1 min (17 faces) on 16 vCPUs, summing to 6.0 min.", "r²SCAN relaxation in a fixed cell (20 atoms, 72 k-points, cell with vacuum, 5 steps): 2.1 min on 4 vCPUs (AMD EPYC 7R43).", "r²SCAN single point, 2 runs (20 atoms): 3 s (162 k-points, cell with vacuum) and 5 s (792 k-points) on one H100 GPU.", "r²SCAN single point (10 atoms, 1,620 k-points): 83 s on 4 vCPUs (Intel Xeon Platinum 8488C).", "r²SCAN relaxation in a fixed cell, 3 runs (cell with vacuum): from 76 s (30 atoms, 72 k-points, 6 steps) to 2.6 min (60 atoms, 30 k-points, 8 steps) on 16 vCPUs (AMD EPYC), summing to 5.6 min.", "r²SCAN single point, 5 runs: from 34 s (10 atoms, 1,584 k-points) to 2.1 min (60 atoms, 72 k-points, cell with vacuum) on 16 vCPUs (AMD EPYC), summing to 6.3 min.", "Together these used 5.0 vCPU-hours and 8 s of an H100.", "These runs were for 4 cuts of its faces together."]}}